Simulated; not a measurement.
{"formula": "CdAl4P4Se", "space_group": "R3m", "property": "infrared spectrum", "method": {"name": "r²SCAN, from the harmonic vibrations at Γ and the Born charges", "program": "dft", "known_error": "In our tests of r²SCAN on 200 measured infrared and Raman lines of 41 crystals, half of the frequencies were within 1.6% and nine in ten within 7%, soft ones worst, but no intensity was compared with a measurement."}, "notes": ["By symmetry, the optical modes are 9A1 + 9E, seen in both Raman and infrared spectra.", "Only a few kinds of bond are examined in naming a mode's motion, so it may also stretch others.", "The lines are at their harmonic, transverse frequencies. Stability away from Γ wasn't calculated. Intensities are areas, averaged over directions and for a mole of the formula as it's written. A relative one has the largest as 100. Brackets give the direction of the field that is absorbed. Only the main shares of the kinetic energy are given.", "The remaining notes are on the crystal's structure and ground state.", "The gap in r²SCAN is typically 20 to 30% too narrow, by our tests."], "structure": {"cell": {"a": 3.923, "c": 49.153}, "sites": [["Cd", "3a", 0, 0, 0], ["Al", "3a", 0, 0, 0.1938], ["Al", "3a", 0, 0, 0.3992], ["Al", "3a", 0, 0, 0.5909], ["Al", "3a", 0, 0, 0.7965], ["P", "3a", 0, 0, 0.0507], ["P", "3a", 0, 0, 0.2423], ["P", "3a", 0, 0, 0.4477], ["P", "3a", 0, 0, 0.845], ["Se", "3a", 0, 0, 0.6396]], "relaxed_in": "r²SCAN", "starting_structure": "a calculated one, made by putting other elements into a structure from the Materials Project or the Crystallography Open Database and relaxing it with the learned potential PET-OMat"}, "values": {"infrared_active_lines": 18, "strongest_line_cm-1": 429, "its_intensity_km_per_mol": 2771, "total_intensity_km_per_mol": 4508, "highest_polar_longitudinal_frequency_cm-1": 480, "lines": [{"frequency_cm-1": 42, "symmetry": "E (⊥ c)", "relative_intensity": 0, "raman_active": true, "kinetic_energy": "Cd 38%, P 24%, Al 21%"}, {"frequency_cm-1": 68, "symmetry": "E (⊥ c)", "relative_intensity": 0, "raman_active": true, "kinetic_energy": "P 53%, Al 47%"}, {"frequency_cm-1": 93, "symmetry": "E (⊥ c)", "relative_intensity": 0, "raman_active": true, "kinetic_energy": "P 52%, Al 47%"}, {"frequency_cm-1": 110, "symmetry": "E (⊥ c)", "relative_intensity": 0, "raman_active": true, "kinetic_energy": "P 52%, Al 48%"}, {"frequency_cm-1": 132, "symmetry": "A1 (∥ c)", "relative_intensity": 0, "raman_active": true, "kinetic_energy": "Cd 39%, P 32%, Al 24%"}, {"frequency_cm-1": 151, "symmetry": "A1 (∥ c)", "relative_intensity": 0, "raman_active": true, "kinetic_energy": "Se 32%, Al 31%, P 31%"}, {"frequency_cm-1": 164, "symmetry": "E (⊥ c)", "relative_intensity": 5, "raman_active": true, "kinetic_energy": "Se 65%, Cd 34%"}, {"frequency_cm-1": 226, "symmetry": "A1 (∥ c)", "relative_intensity": 3, "raman_active": true, "kinetic_energy": "P 28%, Se 27%, Al 25%"}, {"frequency_cm-1": 282, "symmetry": "A1 (∥ c)", "relative_intensity": 0, "raman_active": true, "kinetic_energy": "P 55%, Al 35%"}, {"frequency_cm-1": 342, "symmetry": "A1 (∥ c)", "relative_intensity": 5, "raman_active": true, "kinetic_energy": "P 86%"}, {"frequency_cm-1": 392, "symmetry": "A1 (∥ c)", "relative_intensity": 8, "raman_active": true, "kinetic_energy": "Al 83%", "motion": "stretches Al–Se and Al–P"}, {"frequency_cm-1": 417, "symmetry": "E (⊥ c)", "relative_intensity": 0, "raman_active": true, "kinetic_energy": "Al 52%, P 48%", "motion": "stretches Al–P"}, {"frequency_cm-1": 418, "symmetry": "A1 (∥ c)", "relative_intensity": 23, "raman_active": true, "kinetic_energy": "Al 58%, P 42%", "motion": "stretches Al–P"}, {"frequency_cm-1": 420, "symmetry": "E (⊥ c)", "relative_intensity": 0, "raman_active": true, "kinetic_energy": "Al 52%, P 48%", "motion": "stretches Al–P"}, {"frequency_cm-1": 424, "symmetry": "E (⊥ c)", "relative_intensity": 2, "raman_active": true, "kinetic_energy": "Al 53%, P 47%", "motion": "stretches Al–P"}, {"frequency_cm-1": 429, "symmetry": "E (⊥ c)", "relative_intensity": 100, "raman_active": true, "kinetic_energy": "Al 53%, P 47%", "motion": "stretches Al–P"}, {"frequency_cm-1": 450, "symmetry": "A1 (∥ c)", "relative_intensity": 16, "raman_active": true, "kinetic_energy": "Al 55%, P 44%", "motion": "stretches Al–P"}, {"frequency_cm-1": 461, "symmetry": "A1 (∥ c)", "relative_intensity": 0, "raman_active": true, "kinetic_energy": "Al 56%, P 43%", "motion": "stretches Al–P"}]}, "ground_state": {"method": "r²SCAN", "program": "dft", "energy_above_hull_meV_per_atom": 32, "magnetic_order": "none"}, "notes_on_the_results": {"notes": ["The Born charges, as means over directions and each element's atoms, are 2.01 for Cd, 2.30 for Al, −2.24 for P and −2.23 for Se. A line's dipole needn't follow from the mean Born charges, since their principal values run from −3.07 to −1.81 for Se."]}, "run_times": {"this_property": ["r²SCAN DFPT Γ-point phonons, permittivity and Born charges with their ground state (10 atoms, 100 k-points, further k-points of its own for the field's response): 43 s on 16 vCPUs (AMD EPYC)."]}}